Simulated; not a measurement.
{"formula": "Hf", "space_group": "P6/mmm", "property": "phonon-limited electrical resistivity", "method": {"name": "Harmonic phonons and their coupling to the electrons by linear response in r²SCAN, without spin–orbit coupling, and then the Boltzmann equation, whose result our own script scales to the converged plasma energy", "program": "dft", "known_error": "In our tests it gave 0.8 to 1.4 times the measured resistivities of 15 elements, and over twice that of Cd."}, "notes": ["The mesh of phonons stands for a supercell 12 Å wide. The electrons' smearing of 0.4 eV, with which the phonons were calculated, can hide a weak charge-density wave. For the sums over the Fermi surface, the phonons and their coupling were interpolated onto a much denser mesh.", "The resistivity that is given without an axis is the inverse of the conductivity's mean over directions, the mean free path is a mean too, and the plasma energy a root mean square.", "In our tests on 20 superconductors, λ in r²SCAN was typically 1.5 times the value inferred from experiment."], "caution": "Some of these results are doubtful; see the notes after them.", "structure": {"cell": {"a": 4.974, "c": 3.089}, "sites": [["Hf", "1a", 0, 0, 0], ["Hf", "2d", "1/3", "2/3", 0.5]], "relaxed_in": "r²SCAN", "starting_structure": "a calculated one from the Open Quantum Materials Database"}, "values": {"resistivity_300K_microohm_cm": 36, "resistivity_by_axis_300K_microohm_cm": {"a": 36, "c": 38}, "resistivity_rise_300K_percent_per_K": 0.35, "resistivity_77K_microohm_cm": 7.1, "resistivity_of_8nm_wire_along_best_of_three_axes_300K_microohm_cm": 55, "current_weighted_mean_free_path_300K_nm": 5.1, "drude_lifetime_300K_fs": 11, "electronic_thermal_conductivity_by_wiedemann_franz_300K_W_per_m_K": 20, "plasma_energy_eV": 3.5, "plasma_energy_by_axis_eV": {"a": 3.6, "c": 3.4}, "root_mean_square_fermi_speed_1e6_m_per_s": 0.41, "states_of_both_spins_at_fermi_level_per_eV_per_atom": 0.62, "electron_phonon_coupling_lambda": 0.37, "transport_electron_phonon_coupling": 0.37, "phonon_energy_below_which_half_of_the_transport_coupling_lies_meV": 12, "phonon_energy_below_which_half_of_the_resistivity_at_77K_lies_meV": 11}, "measured": ["Measured on Hf (P63/mmc): electron–phonon coupling constant 0.34 (by McMillan's formula).", "Measured on Hf (P63/mmc): electron–phonon coupling constant 0.34 (empirical, from tunnelling, Tc and specific heat).", "Measured on Hf (hcp, P63/mmc): resistivity 35.1 μΩ cm (293 K).", "Measured on Hf (hexagonal, P63/mmc): resistivity 32 μΩ cm (single crystal, in the basal plane, 273 K).", "Measured on Hf (hexagonal, P63/mmc): resistivity 32.7 μΩ cm (single crystal, along c, 273 K).", "Measured on Hf (α hcp, P63/mmc): resistivity 30 μΩ cm.", "Measured on Hf (hcp, P63/mmc): resistivity 35.1 μΩ cm (298 K)."], "ground_state": {"method": "r²SCAN", "program": "dft", "energy_above_hull_meV_per_atom": 34, "magnetic_order": "none"}, "notes_on_the_results": {"notes": ["The density of states is averaged over much less than 0.1 eV, and a mean over that range differs from it.", "In μΩ cm, the resistivity is 1207 times the transport coupling, λ_tr, over the square of the plasma energy in eV, times 0.98 for how fully 300 K excites the phonons, and times 1.04 for the rest: the current favours the states that scatter least, and the bands change within kT of the Fermi level. The rise with temperature and the value at 77 K are by Ziman's formula, which at 77 K lay 10 to 80% above the full Boltzmann equation in our tests.", "The wire is a square one along a, the best of three directions at right angles, whose walls scatter every electron diffusely. Wires in other directions may differ: in our two tests on cubic metals, they gave up to 7% more in NiAl, and about twice as much in ReO₃.", "The mean free path isn't scaled to the converged plasma energy, and its convergence with the mesh for the Fermi surface wasn't checked. With an eighth of the points on the mesh for the Fermi surface, the resistivity comes out 3% higher, and changes by up to 3% along single directions, and the wire's differs by 1%. The full mesh's density of states is within 3% of the converged one. The phonons' own mesh wasn't refined. At q = (0.5, 0, 0) and q = (0.5, 0, 0.5) in the reciprocal axes of the cell that is given, where a distortion would double the primitive cell, the phonons are merely interpolated, so an instability there could be missed.", "The remaining notes are on the crystal's structure and ground state.", "Another structure of this formula, a measured one (COD 1539076) in space group P6_3/mmc, lies 34 meV per atom below the crystal."]}, "run_times": {"this_property": ["r²SCAN single point (3 atoms, 200 k-points): 6 s on 4 vCPUs (AMD EPYC).", "r²SCAN relaxation (3 atoms, 768 k-points, 4 steps): 9 s on 4 vCPUs (AMD EPYC).", "r²SCAN relaxation (3 atoms, 4,116 k-points, 4 steps): 8 s on 16 vCPUs (AMD EPYC).", "r²SCAN DFPT electron–phonon coupling with its ground state, Boltzmann resistivity and Eliashberg equations (3 atoms, 972 k-points, 36-point q-mesh, 18,432-point fine k- and q-mesh): 22 min on 60 vCPUs (Intel Xeon).", "Together these used 22 vCPU-hours."]}}